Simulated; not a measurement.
{"formula": "SiP2", "space_group": "Pbam", "property": "point defect", "of": {"defect": "S on P's site", "site": ["P", "4h", 0.0422, 0.8849, 0.5]}, "method": {"name": "HSE06 supercell at one k-point, with the atoms held where r²SCAN+rVV10 left them after a search in PBEsol, and corrected for its size", "program": "VASP 6.6.1, with our DFT code for the band gap and the permittivities, and pydefect 0.10.1 for the correction", "known_error": "Twenty donors' levels were 0.13 eV from measured ones on average, but the eight deeper than 0.1 eV were 0.3 off and the worst 1.2."}, "notes": ["Charges from +1 to −1 were calculated, in a supercell of 72 atoms whose images lie 9.9 Å apart. There, at one mean-value k-point, away from Γ, VASP relaxed twelve defect structures with PBEsol, and then, with r²SCAN+rVV10, the best at each charge that the defect held. A relaxation stops, often at its first step in the second functional, once it is predicted to gain under 4 meV more in the first or 8 meV in the second, and that gain is counted. One that runs out of steps may have up to 50 meV left. The size correction (after Kumagai and Oba) uses a static permittivity of 7.4 to 10.9 by axis. Of three sites it is on the one that is lowest at a charge of +1, by 0.02 and 0.56 eV in PBEsol. Its other charges were started only there, and on another site its levels may differ. Of the four sites that P has, only three were calculated.", "Only the nearest neighbours are listed, so longer bonds may be left out.", "The remaining notes are on the crystal's structure and ground state.", "The gap in r²SCAN+rVV10 is typically 20 to 30% too narrow, by our tests."], "caution": "Some of these results are doubtful; see the notes after them.", "values": {"host_band_gap_eV": 1.88, "stable_charges": [1, 0], "transition_levels": [{"charges": "+1/0", "above_valence_band_eV": null, "below_conduction_band_eV": null}]}, "structure": {"cell": {"a": 9.917, "b": 14.535, "c": 3.439}, "sites": [["Si", "4g", 0.093, 0.1505, 0], ["Si", "4h", 0.1895, 0.7661, 0.5], ["P", "4g", 0.1709, 0.2959, 0], ["P", "4g", 0.2277, 0.5529, 0], ["P", "4h", 0.0422, 0.8849, 0.5], ["P", "4h", 0.1109, 0.6145, 0.5]], "relaxed_in": "r²SCAN+rVV10", "starting_structure": "a calculated one from the Materials Project"}, "ground_state": {"method": "r²SCAN+rVV10", "program": "our DFT code", "energy_above_hull_meV_per_atom": 23, "magnetic_order": "none"}, "notes_on_the_results": {"notes": ["VASP then ran HSE06 on three of the defect's structures and on the perfect cell, with the atoms held. Those are the states that were stable in r²SCAN or might become so, and the hybrid hasn't tested any other charge. The valence-band top is the perfect cell's highest level, moved by r²SCAN's step from its k-point to the true top, and the gap of 1.9 eV is HSE06's by our DFT code.", "A carrier is widely spread in the hybrid. In so small a cell its exchange with itself and the size correction then make its level too deep, so that isn't settled.", "As the Fermi level rises through the gap, the defect's charge goes from +1 to 0. (+1/0) isn't settled, and came out 1.75 eV above the valence-band top and 0.13 eV below the conduction-band bottom. No negative state was found to be stable in the gap (though the crossing (0/−1) lies only 0.17 eV inside the conduction band).", "Counting from the valence-band top, the study from r²SCAN+rVV10's energies, in the same gap, has (+1/0) shallow, about 0.054 eV from the conduction-band bottom by a hydrogen-like model.", "At a charge of +1, it has 3 Si at 2.26 Å, where P had 3 Si at 2.25 Å. At a charge of 0, with one unpaired electron and 30% of the atoms' spin on one Si, one P and one S, it has 3 Si at 2.24 to 2.29 Å, where P had 3 Si at 2.25 Å.", "At a charge of 0 a carrier has a wide orbital, which in so small a cell gains up to 0.09 eV too much by exchange with itself, so it may be bound that much less.", "The remaining notes are on the crystal's structure and ground state.", "The crystal lies 23 meV per atom above another structure of this formula, a measured one (COD 8104412) in space group Pa-3, whose strongest bonds, judged by their lengths, form a three-dimensional network."]}, "run_times": {"this_property": ["Our DFT code, r²SCAN single point (24 atoms, 20 k-points): 10 s on 4 vCPUs (AMD EPYC).", "Our DFT code, r²SCAN single point (24 atoms, 84 k-points): 7 s on 16 vCPUs (AMD EPYC).", "Our DFT code, r²SCAN single point with band energies, 2 runs (24 atoms, 20 k-points): 8 s (bands at 24 k-points) and 10 s (bands at 43 k-points) on 16 vCPUs (AMD EPYC).", "Our DFT code, r²SCAN single point with band energies, 2 runs (24 atoms): 11 s (20 k-points, bands at 7 k-points) and 17 s (42 k-points, bands at 4 k-points) on 4 vCPUs.", "Our DFT code, HSE06 single point with band energies (24 atoms, 32 k-points, bands at 4 k-points): 3.3 min on 32 vCPUs (Intel Xeon).", "Our DFT code, r²SCAN DFPT Γ-point phonons, permittivity and Born charges with their ground state (24 atoms, 60 k-points, further k-points of its own for the field's response): 89 s on 16 vCPUs (AMD EPYC).", "pydefect, finite-size charge corrections, 14 runs: 2 to 3 s each on 4 vCPUs (AMD EPYC), summing to 29 s.", "Its runs, timed or not, include those on the perfect crystal, and the semilocal search for the defect's structures."]}}